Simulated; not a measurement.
{"formula": "Ba2GaNbO6", "space_group": "Fm-3m", "property": "point defect", "of": {"defect": "Ga on Nb's site"}, "method": {"name": "r²SCAN supercell at one k-point, searched from several starting structures in PBEsol, relaxed in VASP, given its energies by single points in our DFT code, corrected for its size, and set against HSE06's band edges", "program": "VASP 6.6.1 for the supercells' structures, with our DFT code for their energies, our DFT code for the band edges and the permittivity, and pydefect 0.10.1 for the correction", "known_error": "This sort of defect wasn't checked systematically, but donors' levels deeper than 0.1 eV were 0.4 eV from measured ones on average, and anion vacancies' 0.6 eV, and localised holes were up to 0.8 eV too deep; formation energies were 0.5 eV off for Schottky and Frenkel pairs, nearly all in halides, and a like calculation of neutral oxygen vacancies was 0.8 eV off. All those tests but the oxygen vacancies' had VASP's energies for the supercells, and not our DFT code's. The cells weren't relaxed again in our DFT code, which would usually change the energies only slightly. A capture's relaxation and emission peak are more sensitive to that."}, "notes": ["Each charge's spin was chosen at a k-point that splits degenerate levels, and in PBEsol unless another came close there, so a higher one may be the true one. Only the nearest neighbours are listed, so longer bonds may be left out. In such a compound of Nb, HSE06's gap may be too wide as well as too narrow, and the levels' depths err with it. The edges' error also passes into the formation energies of charged states, and of those with a shallow or localised carrier.", "The remaining notes are on the crystal's structure and ground state.", "In a wide-gap oxide of Ti, V, Nb, Ta, Mo or W, the gap in r²SCAN is typically 0 to 15% below the measured edge of absorption, by our tests."], "caution": "Some of these results are doubtful; see the notes after them.", "structure": {"cell": {"a": 8.064}, "sites": [["Ba", "8c", 0.25, 0.25, 0.25], ["Ga", "4a", 0, 0, 0], ["Nb", "4b", 0.5, 0.5, 0.5], ["O", "24e", 0.2516, 0, 0]], "relaxed_in": "r²SCAN", "starting_structure": "a calculated one from the Alexandria database"}, "values": {"host_band_gap_eV": 4.81, "stable_charges": null, "transition_levels": [{"charges": "0/-1", "above_valence_band_eV": null, "below_conduction_band_eV": null}, {"charges": "-1/-2", "above_valence_band_eV": 1.13, "below_conduction_band_eV": 3.68, "kind": "hole localised at the defect"}], "formation_energy_with_fermi_level_at_valence_band_top_eV": {"0": null, "-1": 4.05, "-2": 5.18}, "formation_energy_with_fermi_level_in_mid_gap_eV": 0.37, "growth_for_these_energies": {"favours_the_defect": "most", "chemical_potentials_from_elements_at_0_K_eV": {"Ga": -4.06, "Nb": -9.23}, "in_equilibrium_with": ["O₂ gas at 1000 K and 1 bar", "solid Ba₃Ga₄O₉ from the Materials Project", "solid Ba₄GaNbO₈ (structure by analogy)"]}, "opposite_growth": {"chemical_potentials_from_elements_at_0_K_eV": {"Ga": 0.0, "Nb": -2.32}, "in_equilibrium_with": ["elemental Ga", "solid Ba₅Nb₄O₁₅ from the Materials Project"], "adds_to_formation_energy_eV": 2.85}, "unpaired_electrons": {"0": null, "-1": 1, "-2": 0}, "capture_of_a_carrier": {"charge_before": -1, "captures": "electron", "zero_phonon_line_eV": 3.68, "relaxation_energy_eV": 0.83, "mean_phonon_energy_meV": 50, "huang_rhys_factor": 16.5, "classical_barrier_to_nonradiative_capture_eV": 2.46, "emission_peak_if_radiative_eV": 2.85, "emission_width_at_300_K_eV": 0.56}}, "ground_state": {"method": "r²SCAN", "program": "our DFT code", "energy_above_hull_meV_per_atom": 0, "magnetic_order": "none"}, "notes_on_the_results": {"notes": ["Charges from +4 to −2 were calculated, in a supercell of 60 atoms whose images lie 9.9 Å apart. There, at one mean-value k-point, away from Γ, VASP relaxed 23 defect structures with PBEsol, and then, with r²SCAN, the best at each charge that the defect held. A relaxation stops, often at its first step in the second functional, once it is predicted to gain under 4 meV more in the first or 8 meV in the second, and that gain is counted. One that runs out of steps may have up to 50 meV left. The size correction (after Kumagai and Oba) uses a static permittivity of 33.", "Aligned by the mean electrostatic potential, HSE06's valence-band top lies 0.77 eV below r²SCAN's, and its conduction-band bottom 0.34 eV above r²SCAN's, whose gap is 3.70 eV with the supercell's settings. Unless it is said below, a deep level stays put while those edges move, so its depth changes by that edge's shift.", "The formation energies and levels are from single points in our DFT code with r²SCAN, at the same k-point, on the structures that VASP relaxed: the perfect cell's and the defect's at charges of +2, +1, 0, −1 and −2, and also as the trapped hole distorts it. The elements' energies are our DFT code's too, as the chemical potentials are. The structures, the spins, the orbitals that decide which states count and the relaxation that follows a capture are VASP's. So are r²SCAN's own gap and band edges above, and the energy by which the perfect crystal traps a carrier, which therefore compares only roughly with the energies here.", "The level (0/−1) isn't settled, since if the localised hole comes out too deep, it comes out too near the valence band. At the level (−1/−2) the hole is localised on a single O (one with 4 Ba and 2 Ga neighbours). Its energy is taken from the orbital that it empties, in the distorted cell with that orbital filled, since r²SCAN would spread it out, and moves with the valence-band top from r²SCAN to HSE06.", "At a charge of −2, it has 6 O at 2.04 Å, where Nb had 6 O at 2.00 Å. At a charge of 0, with two unpaired electrons and 66% of the atoms' spin on six O, it has 6 O at 2.02 Å, where Nb had 6 O at 2.00 Å. At a charge of +1, with one unpaired electron and 60% of the atoms' spin on three O, it has 6 O at 1.83 to 2.07 Å, where Nb had 6 O at 2.00 Å, and lies 0.4 Å off the site, and one O atom has moved 0.9 Å off its site, and two O have formed a bond of 1.52 Å. At a charge of −1 the defect has the localised hole. 58% of its orbital is on one O, with 20% on another O nearby. The first O's 2 bonds to Ga, of 1.97 to 2.03 Å, lengthen by between 0.06 and 0.11 Å, and its 4 bonds to Ba, of 2.78 Å, lengthen by between 0.03 and 0.07 Å.", "At a charge of −1 the defect can capture an electron from the conduction-band bottom, which frees 3.68 eV. The atoms then move, by 2.0 amu^½ Å in mass-weighted distance, and give 0.83 eV to phonons, so the emission peaks at 2.85 eV. Of that relaxation, 0.35 eV is the correction for the cell's size, mostly for the ions' polarisation beyond it. The motion and its forces are only those within the cell. By the forces that set off that motion, the phonons' mean energy is 50 meV, and so the Huang–Rhys factor is 16. That makes the band 0.48 eV wide at half its height in the cold, and 0.56 eV at 300 K. The two states' parabolas cross 2.5 eV up, which is the classical barrier to capture without light. Any error in HSE06's gap passes into these energies. Stiff modes rule the phonons' mean energy, so the Huang–Rhys factor is a lower bound. The electron is taken from its band's edge, though by this method it first traps itself in this crystal, by 0.55 eV, which would lower the zero-phonon line by as much. In our tests in GaN, this method's emission peaks were 0.15 to 0.9 eV too low.", "This method gives each carrier all of its band edge's move from r²SCAN to HSE06, or none of it, though a carrier may really take a part. Carriers that several atoms near the defect share are given none, which may leave the calculated state too low at a charge of +1 and 0. Carriers in a wide orbital are given all of it, which raises the calculated state by 1.5 eV at a charge of +2, and may be too much. So the energy at a charge of +2, +1 or 0 turns on that, and isn't settled. That leaves the list of stable charges and the levels (+1/0) and (0/−1) unsettled.", "At a charge of +1, but for the move of the valence-band top to HSE06's, holes are bound hardly more deeply than in the perfect crystal, if at all, and may lie on the host. So that charge isn't counted. By this method a hole also traps itself in the perfect crystal, by 0.32 eV, so no more than the rest of its depth binds it to the defect. Whether a charge more positive than 0 is stable isn't known, since that turns on an energy that this method can't give.", "O₂ is taken as no richer than at 1000 K and 1 bar, and all else is at 0 K. With the Fermi level near enough to the conduction-band bottom its energy is below zero, so it would form until it had pushed the Fermi level back.", "With two or more holes, this defect may have a lower structure than the search found, since two O atoms can then bond, and not every pair was tried. So the values that this is likeliest to change aren't given, and the others are for the structures that were found."]}, "run_times": {"this_property": ["Our DFT code, r²SCAN single point (10 atoms, 4×4×4 k-mesh): 5 s on 4 vCPUs (Intel Xeon).", "Our DFT code, HSE06 single point with band energies (10 atoms, 4×4×4 k-mesh, bands at 1 k-point): 11 s on 16 vCPUs (AMD EPYC).", "Our DFT code, r²SCAN single point with band energies (10 atoms, 5×5×5 k-mesh, bands at 4 k-points): 5 s on 4 vCPUs (Intel Xeon).", "Our DFT code, r²SCAN DFPT Γ-point phonons, permittivity and Born charges with their ground state (10 atoms, 4×4×4 k-mesh, further k-points of its own for the field's response): 54 s on 4 vCPUs (Intel Xeon).", "pydefect, finite-size charge corrections, 29 runs: 2 to 3 s each on 4 vCPUs, summing to 67 s.", "Our DFT code, r²SCAN single point, 7 runs (60 atoms, 1 k-point): from 11 s (charged cell) to 75 s (spin-polarised) on 4 vCPUs (Intel Xeon), summing to 5.2 min.", "Our DFT code, r²SCAN single point with band energies (10 atoms, 5×5×5 k-mesh, bands at 16 k-points): 11 s on 4 vCPUs (Intel Xeon).", "Its runs, timed or not, include those on the perfect crystal, and any on an element, but not those behind its hull of competing phases."]}}